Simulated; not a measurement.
{"formula": "Mn2NiPd9", "space_group": "P4/mmm", "property": "Bader charges", "method": {"name": "r²SCAN, with Bader's analysis of the density", "program": "our DFT code", "known_error": "In our tests on over 100 crystals, our DFT code's and VASP's mean charges of an element differed by 0.01 e in the median, and by about 0.3 e at most, in perchlorates, where our DFT code's match a calculation with all the electrons."}, "notes": ["Sites are numbered by element in the order of the structure's list, and are given only where an element's atoms differ by 0.05 e or more.", "A Bader charge is not an oxidation state: in a salt it's usually smaller, and in an alloy it also counts how the atoms share the space.", "Our own script averages the atoms' charges, and gives any maximum of the density on a bond between two like atoms of a non-metal or metalloid to those atoms.", "Electrons between the atoms, as in an electride, count as an atom's unless the density has a maximum there.", "The remaining notes are on the crystal's structure and ground state.", "A non-collinear magnetic order, of which none was calculated, may be lower.", "r²SCAN can give a metal moments that are too large, or that the real one lacks, and can choose the wrong order."], "structure": {"cell": {"a": 3.877, "c": 11.634}, "sites": [["Mn", "2g", 0, 0, 0.3317], ["Ni", "1a", 0, 0, 0], ["Pd", "1c", 0.5, 0.5, 0], ["Pd", "2e", 0, 0.5, 0.5], ["Pd", "2h", 0.5, 0.5, 0.3309], ["Pd", "4i", 0, 0.5, 0.1616]], "relaxed_in": "r²SCAN", "starting_structure": "a calculated one from the Alexandria database"}, "values": {"mean_charges_e": {"Mn": 0.97, "Ni": 0.37, "Pd": -0.26}, "charges_of_unlike_sites_e": {"Pd1": -0.12, "Pd2": -0.32, "Pd3": -0.33, "Pd4": -0.22}, "mean_basin_volumes_Å3": {"Mn": 10.8, "Ni": 11.2, "Pd": 15.8}}, "ground_state": {"method": "r²SCAN", "program": "our DFT code", "energy_above_hull_meV_per_atom": 26, "magnetic_order": "ferromagnetic"}, "run_times": {"this_property": ["Our DFT code, r²SCAN single point with Bader charges (12 atoms, 648 k-points, spin-polarised): 42 s on 16 vCPUs (AMD EPYC)."]}}